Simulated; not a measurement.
{"formula": "Ca2Ir4Ga3Ge", "space_group": "P-4m2", "property": "relaxed structure and formation energy", "method": {"name": "r²SCAN", "program": "our DFT code", "known_error": "On alloys and other crystals with few anions or none in our tests, it missed measured formation enthalpies by 0.05 eV per atom and volumes by 1.5% on average. Its competing phases and elements may have used any of our builds. Put on one zero, their energies agreed within 0.13 meV per atom in nine of ten, but about one magnetic run in fifty ended in another state."}, "notes": ["A learned potential took the relaxation's first steps, and DFT finished it. No distortion of lower symmetry was looked for, except any that an order of spins or orbitals brings, so the crystal may be unstable against one.", "The values with spin–orbit coupling rest on a further run, with no atom moved. All the others leave it out. In our tests on six compounds, our DFT code and VASP differed by 0.01 eV per atom on average in the coupling's effect on the formation energy.", "The hull is built from a list of measured and predicted phases of these elements, in the same method. Most of those were relaxed by a learned potential and then loosely by DFT, which in a few left the potential's cell as it was.", "In our tests the cohesive energies of 22 transition metals missed by 0.4 eV per atom on average, and a compound carries its elements' errors in proportion.", "The states at the Fermi level are averaged over about 0.1 eV.", "A label such as Ir1 counts that element's sites, in the structure's order.", "The formation energy is relative to fcc Ca, fcc Ir, α-Ga and diamond Ge.", "Our list of phases has no other structure of this formula, so none was compared."], "structure": {"cell": {"a": 4.286, "c": 9.918}, "sites": [["Ca", "2g", 0, 0.5, 0.2355], ["Ir", "1a", 0, 0, 0], ["Ir", "1b", 0.5, 0.5, 0], ["Ir", "2g", 0, 0.5, 0.6242], ["Ga", "1c", 0.5, 0.5, 0.5], ["Ga", "2g", 0, 0.5, 0.8739], ["Ge", "1d", 0, 0, 0.5]], "relaxed_in": "r²SCAN", "before_relaxation": {"source": "a calculated one from the Alexandria database", "space_group": "P-4m2", "cell": {"a": 4.324, "c": 10.03}, "sites": [["Ca", "2g", 0, 0.5, 0.2349], ["Ir", "1a", 0, 0, 0], ["Ir", "1b", 0.5, 0.5, 0], ["Ir", "2g", 0, 0.5, 0.6245], ["Ga", "1c", 0.5, 0.5, 0.5], ["Ga", "2g", 0, 0.5, 0.8733], ["Ge", "1d", 0, 0, 0.5]]}}, "values": {"formation_energy_eV_per_atom": -0.652, "energy_above_hull_meV_per_atom": 45, "cohesive_energy_eV_per_atom": 5.16, "band_gap_eV": 0.0, "states_at_fermi_level_per_eV_per_atom": 0.39, "unenhanced_sommerfeld_coefficient_mJ_per_K2_per_mol_of_atoms": 0.93, "density_g_per_cm3": 10.31, "volume_Å3_per_atom": 18.22, "magnetic_order": "none", "formation_energy_with_spin_orbit_eV_per_atom": -0.63, "band_gap_with_spin_orbit_eV": 0.0, "states_at_fermi_level_with_spin_orbit_per_eV_per_atom": 0.39, "dimensions_of_bonding": 3, "is_polar": false, "nearest_neighbours_Å": {"Ir–Ga": 2.47, "Ir–Ge": 2.47, "Ca–Ir": 3.17}, "neighbours": {"Ca": "8 Ir (4 at 3.17 and 4 at 3.34 Å), 6 Ga (4 at 3.22 and 2 at 3.39 Å) and 2 Ge at 3.39 Å", "Ir1 and Ir2": "4 Ga at 2.48 Å, 4 Ir at 3.03 Å and 4 Ca at 3.17 Å [distorted cuboctahedron]", "Ir3": "3 Ga (2 at 2.47 and 1 at 2.48 Å), 2 Ge at 2.47 Å and 4 Ca at 3.34 Å", "Ga1": "4 Ir at 2.47 Å, 4 Ge at 3.03 Å and 4 Ca at 3.39 Å", "Ga2": "5 Ir at 2.48 Å and 4 Ca at 3.22 Å", "Ge": "4 Ir at 2.47 Å, 4 Ga at 3.03 Å and 4 Ca at 3.39 Å"}, "shortest_distances_of_other_pairs_Å": {"Ga–Ga": 3.93}, "lowest_mixture_of_other_formulas": [{"formula": "CaIr2Ga2", "space_group": "P4/nmm", "share_of_atoms": 0.5, "formation_energy_eV_per_atom": -0.661, "structure_is_from": "OQMD"}, {"formula": "CaIr2GaGe", "space_group": "P4/nmm", "share_of_atoms": 0.5, "formation_energy_eV_per_atom": -0.732, "structure_is_from": "OQMD"}], "energy_above_that_mixture_meV_per_atom": 45}, "notes_on_the_results": {"notes": ["No lower state came from starting with parallel spins."]}, "run_times": {"relaxation_and_ground_state": ["The learned potential PET-MAD, first guess at the structure, which DFT may not use (10 atoms): 9 s on 4 vCPUs (Intel Xeon).", "Our DFT code, r²SCAN single point, 5 runs (10 atoms): from 13 s (192 k-points, light settings) to 28 s (486 k-points) on 4 vCPUs (AMD EPYC), summing to 1.8 min.", "Our DFT code, r²SCAN relaxation (10 atoms, 200 k-points, 6 steps): 34 s on 4 vCPUs (AMD EPYC).", "Our DFT code, r²SCAN relaxation (10 atoms, 486 k-points, 5 steps): 24 s on 16 vCPUs (AMD EPYC).", "Our DFT code, r²SCAN single point with band energies (10 atoms, 256 k-points, bands at 126 k-points): 16 s on 16 vCPUs (AMD EPYC).", "Our DFT code, r²SCAN single point with density of states (10 atoms, 147 k-points, 1,176-point k-mesh for the density of states): 42 s on 4 vCPUs (AMD EPYC).", "Our DFT code, r²SCAN+SOC single point with density of states (10 atoms, 147 k-points, 1,176-point k-mesh for the density of states): 47 s on 16 vCPUs (AMD EPYC).", "Together these used 36 vCPU-minutes."]}}